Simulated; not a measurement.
{"formula": "CuCo4InSe8", "space_group": "F-43m", "property": "spin–orbit splittings at the band edges", "method": {"name": "r²SCAN with spin–orbit coupling", "program": "dft", "known_error": "In our tests on 11 semiconductors with no atom heavier than tellurium, r²SCAN's split-off energies were typically 5% under the measured ones (in Carrier and Wei, arXiv:cond-mat/0403409), while its gaps are usually too narrow, and its spin splittings have had only one test against measurement (Sakano et al., arXiv:1205.3005)."}, "notes": ["The bands, and so the gap, were made self-consistent with spin–orbit coupling, with no atom moved.", "Coordinates of k are in the reciprocal axes of the conventional cell.", "The remaining notes are on the crystal's structure and ground state.", "r²SCAN puts Cu's and Ag's filled d levels too high, so such a compound's gap is typically 0.6 to 1.1 eV too narrow, and can close."], "structure": {"cell": {"a": 10.216}, "sites": [["Cu", "4a", 0, 0, 0], ["Co", "16e", 0.6277, 0.6277, 0.6277], ["In", "4c", 0.25, 0.25, 0.25], ["Se", "16e", 0.3935, 0.3935, 0.3935], ["Se", "16e", 0.8612, 0.8612, 0.8612]], "relaxed_in": "r²SCAN", "starting_structure": "a calculated one, made by putting other elements into a structure from the Materials Project or the Crystallography Open Database and relaxing it with the learned potential PET-OMat"}, "values": {"r²SCAN_gap_without_the_coupling_eV": 0.35, "r²SCAN_gap_with_the_coupling_eV": 0.23, "valence_top_at": "Γ", "conduction_bottom_at": "near k = (0.92, 0, 0)", "valence_split_off_energy_eV": 0.38, "valence_spin_splitting_meV": 0, "conduction_spin_splitting_meV": 0, "conduction_spin_splitting_coefficient_α_eV_Å": "under 0.05"}, "ground_state": {"method": "r²SCAN", "program": "dft", "energy_above_hull_meV_per_atom": 29, "magnetic_order": "none"}, "notes_on_the_results": {"notes": ["Without the coupling, the valence edge at Γ is a threefold level. With it, the edge there is fourfold, counting spins, and a twofold level lies 382 meV lower, which is the split-off energy.", "Without the coupling, the conduction edge isn't a threefold level that lies clear of the other bands, so it gets no split-off energy.", "Spins at the valence edge: the band's two branches lie within 1 meV of each other. At Γ the level is fourfold, or nearly, so no one linear coefficient describes it.", "Spins at the conduction edge: the band's two branches lie within 1 meV of each other. Near X they have no splitting that is linear in k, or one with a coefficient under 0.05 eV Å. The fit gives about 0.032, which is too small to be resolved here."]}, "run_times": {"this_property": ["r²SCAN+SOC single point with band energies (14 atoms, 4×4×4 k-mesh, with a search for the band edges over many further k-points): 41 s on 16 vCPUs (AMD EPYC)."]}}